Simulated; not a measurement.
{"molecule": "InCl2(dmp)", "what": "The cross section and rate for the ionisation of dichloro(3-dimethylaminopropyl)indium by electrons, with its polarisability, in the gas", "formula": "C5H12Cl2InN", "ligands": {"dmp": "3-dimethylaminopropyl"}, "about": "Each species is calculated as one molecule in vacuum, in its lowest form found. Molecules are chosen to fill series, and some have never been made.", "series": ["The ions of MCl2(dmp), in the gas", "The ions of InCl2X, in the gas"], "method": {"structure": "The lowest form found of the neutral, a singlet, from starts that the learned potential OrbMol-v2 proposed. It was relaxed in ωB97X-D3(BJ), in PySCF.", "cross_section": "The binary-encounter-Bethe (BEB) model of Kim and Rudd (Phys. Rev. A 50, 3954), a formula with no fitted constant, on the binding and kinetic energies of Hartree–Fock orbitals from PySCF 2.15.1. Those are in def2-TZVP. The level with the largest share (98%) of the orbital that ωB97X-D3(BJ)'s ion lacks is moved to ωB97M-V's vertical ionisation energy, as is any that lies above that, and the others keep Hartree–Fock's energies, which are often too deep. The rates depend strongly on those levels, so they're rougher than the peak. It's the total over all the ions that a collision gives, but leaves out excitation followed by autoionisation. Orbitals of like energies are listed together. Atoms beyond Ne have that basis uncontracted, and SBKJC core potentials, after Huo and Kim (Chem. Phys. Lett. 319, 576). Ionisation from those cores is left out.", "on_G₀W₀'s_levels": "The same sum, on ωB97X-D3(BJ)'s orbitals in that basis, with their binding energies from PySCF's G₀W₀ (density-fitted, by analytic continuation), and with no level moved. Each estimates a band of the photoelectron spectrum, without spin–orbit coupling, though beyond about 20 eV a real band often breaks up into satellites. Levels that DFT puts deeper than 40 eV only keep DFT's energies, and are marked so. A level's make-up is Löwdin's, in the free atoms' orbitals.", "dipole_and_polarisability": "ωB97M-V without its VV10 term, in PySCF, with all electrons in x2c-TZVPPall and diffuse functions. The polarisability is the electronic part alone, from the dipole in small static fields."}, "checks_against_measurements": ["On 13 measured peak cross sections of main-group molecules (etchants, CO2 and halides of Si, Ga, Ge and Sn), BEB on Hartree–Fock's levels is off by a mean of 1.54 Å² (20.6%), and it misses the limits that were set beforehand (20% in values, 50% in their differences, and 85% of those with the right sign). Its mean signed error is -9.8%, and its largest is 3.71 Å². Its differences between related molecules are 38% off, and 10 of the 11 that are clearly not zero have the right sign. On those 13, BEB on G₀W₀'s levels is off by 22.7%, and misses the limits too. On 7 more (alcohols, oxides of nitrogen and C2H2), which are too few to judge, the two are off by 12.5% and 20.6%, or 16.1% and 19.5% with a rough value for SiMe4.", "The rates, and the cross sections away from the peak, aren't checked.", "On 240 measured photoelectron bands up to 20 eV, of 50 small closed-shell molecules with no metal (matched in order), G₀W₀ is off by a mean of 0.24 eV (1.6%) and at most 1.0 eV, which passes the limit of 3% that was set beforehand. On 58 measured first bands of closed shells, many with heavy atoms, G₀W₀ is off by a mean of 0.15 eV (1.3%) and at most 0.5 eV, which passes the limit of 3% that was set beforehand. Radicals' aren't checked.", "On 16 measured polarisabilities (of hydrides, halides, three metallocenes and OsO4), ωB97M-V is off by a mean of 0.31 Å³ (3.6%), which passes the limit of 6% that was set beforehand, as do its trends. It had no case like this one, so this counts as unchecked."], "vertical_ionisation_energy_eV": {"ωB97M-V": 9.35, "PBE0-D3(BJ)": 9.02, "r²SCAN-D4": 8.77, "B2GP-PLYP-D3(BJ)": 9.28}, "Hartree–Fock_orbitals_[binding_eV,kinetic_eV,electrons]": [[10.1, 33.7, 2, "moved to the ionisation energy"], [11.4, 24.4, 4], [11.6, 30.4, 2], [12.0, 23.4, 2], [12.2, 30.6, 2], [12.3, 26.1, 2], [13.5, 30.5, 2], [13.8, 34.1, 2], [14.4, 29.9, 2], [14.8, 32.4, 4], [15.1, 29.6, 2], [16.0, 27.5, 2], [16.3, 27.8, 2], [16.9, 27.6, 2], [17.9, 32.8, 2], [18.7, 29.3, 2], [19.2, 27.7, 2], [21.7, 36.1, 2], [23.7, 38.1, 2], [25.8, 42.1, 2], [26.9, 52.3, 4], [27.4, 66.8, 2], [28.1, 114.7, 6], [29.1, 69.0, 4], [29.4, 48.7, 2], [35.0, 46.1, 2], [97.6, 89.6, 6], [144.8, 59.7, 2], [306.5, 435.9, 10], [425.2, 601.9, 2]], "BEB_cross_section_Å²": {"10 eV": 0.0972, "12 eV": 0.573, "15 eV": 2.95, "20 eV": 8.14, "30 eV": 15.8, "50 eV": 22.6, "70 eV": 24.2, "100 eV": 23.7, "200 eV": 19.0, "500 eV": 11.3, "1000 eV": 6.9}, "its_peak": {"eV": 76, "Å²": 24.2}, "BEB_rate_coefficient_for_Maxwellian_electrons_m³_per_s": {"kT = 2 eV": {"value": 4.6e-16, "with_the_methods'_highest_and_lowest_ionisation_energies": [4.6e-16, 5.5e-16]}, "kT = 3 eV": {"value": 4.1e-15, "with_the_methods'_highest_and_lowest_ionisation_energies": [4.1e-15, 4.5e-15]}, "kT = 5 eV": {"value": 2.9e-14, "with_the_methods'_highest_and_lowest_ionisation_energies": [2.9e-14, 3e-14]}, "kT = 10 eV": {"value": 1.6e-13, "with_the_methods'_highest_and_lowest_ionisation_energies": [1.6e-13, 1.6e-13]}}, "on_G₀W₀'s_levels": {"G₀W₀_levels_[binding_eV,kinetic_eV,electrons,make-up]": [[9.5, 35.1, 2, "46% C 2p, 28% Cl 3p"], [10.6, 25.1, 4, "96% Cl 3p"], [10.6, 32.0, 2, "69% Cl 3p"], [11.2, 24.5, 2, "73% Cl 3p"], [11.4, 28.2, 4, "69% Cl 3p"], [12.7, 30.9, 2, "52% C 2p, 40% H 1s"], [12.8, 35.0, 2, "72% C 2p"], [13.5, 34.0, 2, "45% C 2p, 21% H 1s"], [14.0, 28.2, 2, "42% C 2p"], [14.0, 31.9, 4, "50% C 2p, 31% H 1s"], [15.1, 28.4, 4, "62% C 2p, 32% H 1s"], [15.7, 28.3, 2, "62% C 2p, 28% H 1s"], [16.5, 34.0, 2, "49% C 2p, 22% N 2p"], [17.4, 29.0, 4, "51% C 2p, 20% H 1s"], [19.5, 37.4, 2, "33% H 1s, 29% C 2p"], [21.1, 39.5, 2, "29% C 2s, 29% H 1s"], [22.7, 48.0, 2, "40% C 2s, 22% H 1s"], [22.9, 75.7, 2, "52% In 4d, 39% Cl 3s"], [23.4, 84.8, 2, "62% In 4d, 29% Cl 3s"], [23.9, 61.3, 2, "33% C 2s, 28% In 4d"], [24.3, 110.9, 4, "88% In 4d"], [24.4, 99.4, 2, "75% In 4d"], [24.6, 49.0, 2, "55% Cl 3s, 35% In 4d"], [24.8, 55.6, 2, "50% Cl 3s, 43% In 4d"], [25.5, 42.0, 2, "54% C 2s"], [29.8, 46.8, 2, "43% N 2s, 25% C 2s"], [85.2, 89.8, 6, "100% In 4p", "DFT's"], [128.3, 60.4, 2, "99% In 4s", "DFT's"], [280.6, 435.5, 10, "99% C 1s", "DFT's"], [394.1, 601.4, 2, "100% N 1s", "DFT's"]], "BEB_cross_section_Å²": {"10 eV": 0.0656, "12 eV": 1.09, "15 eV": 4.18, "20 eV": 10.2, "30 eV": 18.9, "50 eV": 26.1, "70 eV": 27.5, "100 eV": 26.7, "200 eV": 21.2, "500 eV": 12.5, "1000 eV": 7.63}, "its_peak": {"eV": 73, "Å²": 27.5}, "BEB_rate_coefficient_for_Maxwellian_electrons_m³_per_s": {"kT = 2 eV": 6.5e-16, "kT = 3 eV": 5.5e-15, "kT = 5 eV": 3.7e-14, "kT = 10 eV": 1.9e-13}, "agreement": "Its first level, at 9.52 eV, is 2% above ωB97M-V's vertical ionisation energy. Its peak is 14% above that on Hartree–Fock's levels, and its rate at kT = 3 eV is 34% above theirs."}, "in_ωB97M-V": {"dipole_moment_D": 6.45, "mean_polarisability_Å³": 19.4}, "atoms_in_ωB97X-D3(BJ)_Å": "In 0.000 0.000 0.000; Cl -1.869 1.350 0.439; Cl 1.986 1.160 0.449; C -0.163 -1.736 -1.243; C 0.039 -2.926 -0.294; C -0.613 -2.702 1.075; N -0.083 -1.498 1.762; C 1.273 -1.726 2.288; C -0.979 -1.065 2.846; H -1.171 -1.750 -1.686; H 0.566 -1.741 -2.066; H -0.384 -3.855 -0.713; H 1.115 -3.125 -0.159; H -1.694 -2.539 0.935; H -0.490 -3.584 1.730; H 1.646 -0.801 2.746; H 1.960 -1.992 1.474; H 1.266 -2.537 3.038; H -0.581 -0.148 3.302; H -1.065 -1.849 3.620; H -1.972 -0.838 2.438", "run_times": ["ωB97X-D3(BJ) relaxations of a neutral species, with its vibrations, and its single points in four functionals and with spin–orbit coupling, and its ions at that structure, its Hartree–Fock orbitals and its dipole in small fields, in PySCF (21 atoms): 735 s on 16 vCPUs (Intel Xeon).", "ωB97X-D3(BJ) single points of a neutral and its cation, with the neutral's Hartree–Fock orbitals and G0W0 levels, in PySCF (21 atoms): 352 s on 16 vCPUs (AMD EPYC)."]}